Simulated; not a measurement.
{"formula": "UNi2P2", "space_group": "I4/mmm", "property": "altermagnetism and spin splitting", "method": {"name": "r²SCAN", "program": "dft", "known_error": "Its classing of a given order agreed with a second analysis for all 137 antiferromagnets in our tests, so it is as sure as the calculated order and structure."}, "notes": ["These values belong to the calculated collinear order, which may well not be the real one, and another order would have others.", "In the calculated order, spins are opposed in half of the U–U pairs at 3.80 Å and in all at 5.38 Å. The real crystal's pattern can be another.", "The values leave out spin–orbit coupling.", "The remaining notes are on the crystal's structure and ground state.", "A real form can lie above another if it is made at high pressure or temperature. DFT can also misrank two forms, as r²SCAN puts rutile above anatase, and hcp Co above bcc.", "A partly filled 5f shell has several states in r²SCAN, and a calculation can end in one that is up to 0.1 eV per atom above the lowest, with another gap and another ranking of the magnetic orders. In our tests, r²SCAN's volumes for metals with moments on uranium ran from 4% too small to 7% too large.", "The moments on uranium are the spins alone, without the orbital moment, which opposes the spin and is usually as large or larger. The real moments on uranium, and their order, may be quite different, and in many such metals they vanish.", "DFT can miss strong correlation in the 5f bands of uranium, so the real states at the Fermi level may be quite different.", "r²SCAN can give a metal moments that are too large, or that the real one lacks, and can choose the wrong order."], "caution": "The crystal's structure or ground state is in some doubt; see the notes after the results.", "values": {"is_altermagnet": false, "largest_spin_moment_within_a_sphere_μB": 2.16}, "structure": {"cell": {"a": 3.803, "c": 9.92}, "sites": [["U", "2a", 0, 0, 0], ["Ni", "4d", 0, 0.5, 0.25], ["P", "4e", 0, 0, 0.3733]], "relaxed_in": "r²SCAN", "starting_structure": "a calculated one from the Materials Project"}, "ground_state": {"method": "r²SCAN", "program": "dft", "energy_above_hull_meV_per_atom": 60, "magnetic_order": "antiferromagnetic"}, "notes_on_the_results": {"notes": ["It isn't an altermagnet, since a translation takes one spin's atoms to the other's, which makes the two spins' bands the same at every k-point. None of the orders that were searched is one.", "The remaining notes are on the crystal's structure and ground state.", "The crystal lies 60 meV per atom above another structure of this formula, one built by analogy with a form of ThNi₂P₂, in space group Pnma.", "In its magnetic order, a distortion strains the crystal by up to 0.5%, which is averaged out in the structure that is given."]}}